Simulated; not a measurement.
{"formula": "CrAuAl2", "space_group": "P4/mmm", "property": "magnetocrystalline anisotropy and orbital moments", "method": {"name": "r²SCAN with spin–orbit coupling, in the projected form, by second variation, summed by tetrahedra", "program": "dft", "known_error": "On 20 ferromagnetic metals in our tests, given their measured structures and orders, it had the measured easy direction for 16 and the anisotropy constant within a factor of two for 10, but another order can reverse its sign. r²SCAN has no unique form for spins that can tilt. On 60 random magnets with small cells, in the DFT code but with smearing, older PAW data and coarser k-meshes, the spin–orbit part in its multicollinear form, which we trust less, differed from the projected form's by a median of 21%, and had the other sign for 6. In the projected form, second variation came within 10% of self-consistent runs for 56 of the 58 of those that had both."}, "notes": ["With so heavy an element, second variation can be a third off a self-consistent result.", "The anisotropy is for 0 K, and includes the dipolar energy. We haven't tested the orbital moments against measurements.", "The remaining notes are on the crystal's structure and ground state.", "r²SCAN puts the magnetic metals Cr, Fe and Co too low in energy beside many of their compounds, so one that has been made can seem unstable, most of all where that element is among its competing phases.", "r²SCAN can give a metal moments that are too large, or that the real one lacks, and can choose the wrong order."], "structure": {"cell": {"a": 3.984, "c": 3.79}, "sites": [["Cr", "1a", 0, 0, 0], ["Au", "1c", 0.5, 0.5, 0], ["Al", "2e", 0, 0.5, 0.5]], "relaxed_in": "r²SCAN", "starting_structure": "a calculated one from the Alexandria database"}, "values": {"anisotropy_constant_MJ_per_m3": 2.55, "anisotropy_energy_meV_per_magnetic_atom": 0.96, "easy_axis": "c", "hard_axis": "b", "direction_is_clear_of_the_k_point_error": true, "orbital_moments_μB": {"spins along c": {"Cr": -0.001}, "spins along a": {"Cr": 0.004}}}, "ground_state": {"method": "r²SCAN", "program": "dft", "energy_above_hull_meV_per_atom": 76, "magnetic_order": "antiferromagnetic"}, "notes_on_the_results": {"notes": ["In the calculated order, spins are parallel out to 3.79 Å, and opposed in 1/4 of the Cr–Cr pairs at 3.98 Å and in 1/4 at 5.50 Å. The real crystal's pattern can be another.", "Spin–orbit coupling is added to the collinear state by second variation. In r²SCAN the spin moments within atomic spheres are Cr ±3.01; Au ±0.04 and 0.00; Al ±0.08 and 0.00 μB.", "The easiest direction is c. Spins along a cost 0.96 meV per magnetic atom more, and along b, the hardest, 1.09. The barrier between the first two is K = 2.55 MJ/m³, to within about 0.11 from the k-points and how they are summed. The order has less symmetry than the crystal, and this is for the domain whose spins are reversed by the shortest step along b and kept by that along a.", "In meV per magnetic atom, the energy along a less that along c is made of +1.01 from spin–orbit coupling in second variation with smearing, −0.05 from removing the smearing and +0.00 from the dipolar fields between the atoms (without a sample's shape). Half the change in each element's spin–orbit energy is Cr +0.04, Au +0.89, Al +0.00. That splits what two elements cause together equally between them, and would add up to the first part if second order were exact.", "Orbital moments are means over a site's atoms, projected on orthogonalised (Löwdin) atomic orbitals, in second variation, and positive where parallel to the atom's spin.", "The dipolar part is summed over the spin density of the run without spin–orbit coupling. It leaves out each atom's field on itself, taking an atom to be all the points that lie nearest to it.", "In its projected form, r²SCAN sees the spin density only along the direction that is being tested, so a tilt of the spins away from that direction has no exchange field.", "The finest k-mesh has 4,536 points. The directions' energies are summed on it by tetrahedra, which have no smearing but converge more slowly with the k-mesh. The density, the spin and orbital moments and the elements' shares have a Gaussian smearing of 0.1 eV. The PAW data and the cutoff, of 528 eV, are the defaults of the DFT code."]}, "run_times": {"this_property": ["r²SCAN single point (16 atoms, 168 k-points, spin-polarised): 60 s on 8 vCPUs (Intel Xeon).", "NumPy and SciPy, dipolar sum over the spin density: 11 s on 8 vCPUs (Intel Xeon).", "r²SCAN single point with force-theorem magnetic anisotropy, continued from the converged state, 2 runs (16 atoms, 168 k-points, spin-polarised): 6.7 min (1,344-point k-mesh for the non-self-consistent bands) and 7.9 min (4,536-point k-mesh for the non-self-consistent bands) on 8 vCPUs (Intel Xeon).", "Together these used 2.1 vCPU-hours."]}}